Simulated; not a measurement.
{"formula": "TlPdH2Cl8", "space_group": "P-1", "property": "relaxed structure and formation energy", "method": {"name": "r²SCAN+rVV10", "program": "dft", "known_error": "On molecular and organic crystals with hydrogen in our tests, none with a Hubbard U, it put 14 formation energies 0.1 eV per atom below their measured enthalpies, and made volumes 5% too small, on average. Its competing phases and elements may have used any of our builds. Put on one zero, their energies agreed within 0.13 meV per atom in nine of ten, but about one magnetic run in fifty ended in another state."}, "notes": ["A learned potential took the relaxation's first steps, and DFT finished it. No distortion of lower symmetry was looked for, except any that an order of spins or orbitals brings, so the crystal may be unstable against one.", "The values with spin–orbit coupling rest on a further run, with no atom moved and the spins started along c. All the others leave it out.", "The hull is built from a list of measured and predicted phases of these elements, in the same method. Most of those were relaxed by a learned potential and then loosely by DFT, which in a few left the potential's cell as it was.", "In our tests the cohesive energies of 22 transition metals missed by 0.4 eV per atom on average, and a compound carries its elements' errors in proportion.", "Without spin–orbit coupling, which lowers free atoms of Tl, Pb, Bi and Po, the cohesive energy is too high.", "A label such as Cl1 counts that element's sites, in the structure's order.", "Through its 6 Cl, Tl shares edges with 2 Pd. Through its 6 Cl, Pd shares edges with 2 Tl.", "Our list of phases has no other structure of this formula, so none was compared.", "Its gap is called direct or indirect in the zone of the magnetic cell, which is twice as large as the crystal's primitive cell and folds its bands.", "Without a U, the gap in r²SCAN+rVV10 of a compound with moments on an open d shell can be several times too narrow.", "r²SCAN+rVV10 can choose the wrong magnetic order, or give one to a crystal that really has none."], "values": {"formation_energy_eV_per_atom": -0.71, "energy_above_hull_meV_per_atom": 34, "cohesive_energy_eV_per_atom": 2.54, "band_gap_eV": 1.02, "gap_is_direct": false, "least_direct_gap_eV": 1.04, "density_g_per_cm3": 3.6, "volume_Å3_per_atom": 22.93, "magnetic_order": "antiferromagnetic", "kind_of_order_is_decided_in_this_method": true, "net_moment_μB_per_formula_unit": 0.0, "formation_energy_with_spin_orbit_eV_per_atom": -0.703, "band_gap_with_spin_orbit_eV": 1.02, "dimensions_of_bonding": 1, "is_polar": false, "nearest_neighbours_Å": {"H–Cl": 1.4, "Pd–Cl": 2.33, "Tl–Cl": 2.51}, "neighbours": {"Tl": "6 Cl (2 at 2.51, 2 at 2.61 and 2 at 2.74 Å) [TlCl₆ octahedron, angles 85 to 95°]", "Pd": "6 Cl (2 at 2.33, 2 at 2.35 and 2 at 2.57 Å) [PdCl₆ octahedron, uneven bonds]", "H": "1 Cl at 1.40 Å, facing 1 Cl at 1.83 Å (Cl–H···Cl 178°)", "Cl1 and Cl3": "1 Tl at 2.51 to 2.61 Å and 1 Pd at 2.35 to 2.57 Å (Tl–Cl–Pd 91 to 94°)", "Cl2": "1 H at 1.83 Å (bonded to another atom) and 1 Pd at 2.33 Å", "Cl4": "1 H at 1.40 Å and 1 Tl at 2.74 Å"}, "shortest_distances_of_other_pairs_Å": {"Tl–Pd": 3.63}, "lowest_mixture_of_other_formulas": [{"formula": "HCl", "space_group": "Cmc2_1", "share_of_atoms": 0.333, "formation_energy_eV_per_atom": -0.632, "structure_is_from": "the Materials Project"}, {"formula": "PdCl3", "space_group": "C2/c", "share_of_atoms": 0.333, "formation_energy_eV_per_atom": -0.661, "structure_is_by_analogy": true}, {"formula": "TlCl3", "space_group": "C2/m", "share_of_atoms": 0.333, "formation_energy_eV_per_atom": -0.939, "structure_is_from": "the Materials Project"}], "energy_above_that_mixture_meV_per_atom": 34}, "structure": {"cell": {"a": 5.972, "b": 6.365, "c": 7.259, "alpha": 93.87, "beta": 90.64, "gamma": 92.17}, "sites": [["Tl", "1a", 0, 0, 0], ["Pd", "1b", 0, 0, 0.5], ["H", "2i", 0.2515, 0.6792, 0.2169], ["Cl", "2i", 0.2309, 0.1848, 0.2569], ["Cl", "2i", 0.2275, 0.7109, 0.4678], ["Cl", "2i", 0.2401, 0.1505, 0.7367], ["Cl", "2i", 0.2678, 0.6631, 0.0249]], "relaxed_in": "r²SCAN+rVV10", "before_relaxation": {"source": "a calculated one from the Alexandria database", "space_group": "P-1", "cell": {"a": 6.516, "b": 6.822, "c": 7.432, "alpha": 89.95, "beta": 86.94, "gamma": 88.91}, "sites": [["Tl", "1a", 0, 0, 0], ["Pd", "1b", 0, 0, 0.5], ["H", "2i", 0.2467, 0.6952, 0.2249], ["Cl", "2i", 0.1905, 0.1661, 0.2671], ["Cl", "2i", 0.2227, 0.726, 0.4674], ["Cl", "2i", 0.2295, 0.1369, 0.7466], ["Cl", "2i", 0.2637, 0.6758, 0.0364]]}}, "notes_on_the_results": {"notes": ["The strongest bonds, judged by their lengths, form chains, and the shortest contact between those is H–Cl at 3.18 Å. Between atoms other than H it is Cl–Cl at 3.52 Å.", "Without a learned potential's first steps, DFT ends in a similar structure, which isn't clearly lower.", "The formation energy is relative to hcp Tl, fcc Pd (ferromagnetic in r²SCAN+rVV10, unlike the real metal; the moments lower that metal by about 10 meV per Pd atom), H₂ molecules and Cl₂ molecules."]}, "run_times": {"relaxation_and_ground_state": ["The learned potential PET-MAD, first guess at the structure, which DFT may not use (12 atoms): 23 s on 4 vCPUs (AMD EPYC).", "r²SCAN+rVV10 single point, 35 runs (spin-polarised): from 6 s (12 atoms, 48 k-points, light settings) to 26 s (12 atoms, 192 k-points) on 16 vCPUs, summing to 6.6 min.", "r²SCAN+rVV10 single point, 2 runs (12 atoms, 48 k-points, light settings): 17 s each on 4 vCPUs (Intel Xeon).", "r²SCAN+rVV10 relaxation, 10 runs (spin-polarised): from 8 s (12 atoms, 36 k-points, 2 steps) to 60 s (12 atoms, 64 k-points, 14 steps) on 16 vCPUs (Intel Xeon), summing to 4.4 min.", "r²SCAN+rVV10 single point with band energies, 3 runs (24 atoms, spin-polarised): from 14 s (12 k-points, bands at 13 k-points) to 59 s (72 k-points, bands at 81 k-points) on 16 vCPUs (Intel Xeon), summing to 1.9 min.", "r²SCAN+rVV10+SOC single point with band energies (24 atoms, 12 k-points, bands at 13 k-points): 49 s on 16 vCPUs (Intel Xeon).", "Together these used 3.7 vCPU-hours."]}}